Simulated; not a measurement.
{"formula": "NaInO2", "space_group": "R-3m", "property": "relaxed structure and ground state", "method": {"name": "r²SCANh", "program": "dft", "in_general": "The crystal is relaxed with density functional theory in a plane-wave PAW code, using r²SCANh, a hybrid of r²SCAN with a tenth of exact exchange, with spin. DFT starts from a learned potential's guess (PET-MAD or PET-OMat) where that lies near the starting structure, and from the starting structure too where the guess goes far. A few collinear magnetic orders are tried wherever a moment survives, and the relaxation keeps the starting symmetry unless such an order lowers it. All this is at 0 K, for perfectly ordered crystals, without zero-point energy, spin–orbit coupling, a Hubbard U or long-range dispersion forces. Here r²SCAN relaxes each crystal first and searches its magnetic orders. r²SCANh then relaxes it again on a coarser k-mesh, and its energy is corrected to the usual mesh by the change that r²SCAN shows between the two. That leaves an error of about 2 meV per atom in an insulator, and up to 20 in a metal. Where both functionals give a crystal no moments and a gap of over 0.15 eV, and r²SCAN shows that the coarser mesh displaces its structure, that is corrected in the same way."}, "values": {"volume_Å3_per_atom": 12.25, "density_g_per_cm3": 5.76, "formation_energy_eV_per_atom": -1.878, "band_gap_eV": 3.54, "least_direct_gap_eV": 3.62, "magnetic_order": "none"}, "structure": {"cell": {"a": 3.23, "c": 16.269}, "sites": [["Na", "3a", 0, 0, 0], ["In", "3b", 0, 0, 0.5], ["O", "6c", 0, 0, 0.2379]], "relaxed_in": "r²SCANh", "starting_structure": "a calculated one from the Materials Project", "before_relaxation": {"space_group": "R-3m", "cell": {"a": 3.246, "c": 16.278}, "sites": [["Na", "3a", 0, 0, 0], ["In", "3b", 0, 0, 0.5], ["O", "6c", 0, 0, 0.2384]]}}, "notes_on_the_results": {"notes": ["Relaxed NaInO₂: space group R-3m, 4 atoms in the primitive cell, 12.25 Å³ per atom, 5.76 g/cm³", "Neighbours: Na has 6 O at 2.43 Å [NaO₆ octahedron, angles 83 to 97°]. In has 6 O at 2.20 Å [InO₆ octahedron, angles 85 to 95°]. O has 3 In at 2.20 Å and 3 Na at 2.43 Å. The shortest Na–Na distance is 3.23 Å, In–In 3.23 Å and Na–In 3.29 Å.", "Formation energy: −1.878 eV per atom, from bcc Na (space group Im-3m), tetragonal In (space group I4/mmm) and O₂ molecules.", "Magnetism: no moments.", "r²SCAN had relaxed the crystal to 12.37 Å³ per atom.", "Band gap (r²SCANh): 3.54 eV, indirect, from the zone-boundary point k = (0, 0, 1.5) to Γ. The least direct gap is 3.62 eV, at Γ. On this structure r²SCAN's gap is 2.75 eV, and its least direct gap is 2.83 eV. Here k is in the reciprocal axes of the conventional cell."]}, "run_times": {"this_calculation": ["r²SCAN single point, 4 runs (4 atoms): from 3 s (108 k-points) to 12 s (196 k-points, spin-polarised) on 4 vCPUs (AMD EPYC), summing to 23 s.", "r²SCAN relaxation (4 atoms, 196 k-points, 5 steps): 6 s on 4 vCPUs (Intel Xeon Platinum 8259CL).", "r²SCANh relaxation (4 atoms, 108 k-points, 5 steps): 6 s on 16 vCPUs (AMD EPYC).", "r²SCAN single point with band energies, 2 runs (4 atoms, 196 k-points): 3 s (bands at 18 k-points) and 5 s (bands at 150 k-points) on 4 vCPUs (AMD EPYC).", "r²SCANh single point with band energies (4 atoms, 196 k-points, bands at 2 k-points): 6 s on 16 vCPUs (AMD EPYC).", "Together these used 5.7 vCPU-minutes."]}}